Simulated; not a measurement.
{"formula": "Ta2PdSe4S2", "space_group": "C2/m", "property": "relaxed structure and formation energy", "method": {"name": "r²SCAN+rVV10", "program": "our DFT code", "known_error": "On layered crystals in our tests, it missed measured formation enthalpies by 0.08 eV per atom and volumes by 1.9% on average. Its competing phases and elements may have used any of our builds. Put on one zero, their energies agreed within 0.13 meV per atom in nine of ten, but about one magnetic run in fifty ended in another state."}, "notes": ["A learned potential took the relaxation's first steps, and DFT finished it. No distortion of lower symmetry was looked for, except any that an order of spins or orbitals brings, so the crystal may be unstable against one.", "The values with spin–orbit coupling rest on a further run, with no atom moved. All the others leave it out.", "The hull is built from a list of measured and predicted phases of these elements, in the same method. Most of those were relaxed by a learned potential and then loosely by DFT, which in a few left the potential's cell as it was.", "In our tests the cohesive energies of 22 transition metals missed by 0.4 eV per atom on average, and a compound carries its elements' errors in proportion.", "The states at the Fermi level are averaged over about 0.1 eV.", "A label such as Se1 counts that element's sites, in the structure's order.", "Our list of phases has no other structure of this formula, so none was compared."], "values": {"formation_energy_eV_per_atom": -0.857, "energy_above_hull_meV_per_atom": 0, "cohesive_energy_eV_per_atom": 5.09, "band_gap_eV": 0.0, "states_at_fermi_level_per_eV_per_atom": 0.14, "unenhanced_sommerfeld_coefficient_mJ_per_K2_per_mol_of_atoms": 0.32, "density_g_per_cm3": 7.26, "volume_Å3_per_atom": 21.56, "magnetic_order": "none", "formation_energy_with_spin_orbit_eV_per_atom": -0.853, "band_gap_with_spin_orbit_eV": 0.0, "states_at_fermi_level_with_spin_orbit_per_eV_per_atom": 0.14, "dimensions_of_bonding": 2, "is_polar": false, "nearest_neighbours_Å": {"Pd–Se": 2.45, "Ta–S": 2.49}, "neighbours": {"Pd": "4 Se (2 at 2.45 and 2 at 2.46 Å), 2 Pd at 3.36 Å and 4 Ta at 3.37 Å [PdSe₄ square, angles 85 to 95°]", "Ta": "3 S (2 at 2.49 and 1 at 2.60 Å), 4 Se (2 at 2.61 and 2 at 2.62 Å), 2 Ta at 3.36 Å and 2 Pd at 3.37 Å", "Se1": "1 Pd at 2.46 Å and 2 Ta at 2.62 Å", "Se2": "1 Pd at 2.45 Å and 2 Ta at 2.61 Å", "S": "3 Ta (2 at 2.49 and 1 at 2.60 Å)"}, "lowest_mixture_of_other_formulas": [{"formula": "Ta2PdSe6", "space_group": "C2/m", "share_of_atoms": 0.5, "formation_energy_eV_per_atom": -0.785, "structure_is_from": "the Materials Project"}, {"formula": "Ta2PdSe2S4", "space_group": "C2/m", "share_of_atoms": 0.5, "formation_energy_eV_per_atom": -0.926, "structure_is_from": "OQMD"}], "energy_above_that_mixture_meV_per_atom": -2}, "structure": {"cell": {"a": 12.493, "b": 3.362, "c": 10.347, "beta": 116.74}, "sites": [["Pd", "2a", 0, 0, 0], ["Ta", "4i", 0.3139, 0, 0.7001], ["Se", "4i", 0.0098, 0, 0.2428], ["Se", "4i", 0.2194, 0, 0.1288], ["S", "4i", 0.3328, 0, 0.4599]], "relaxed_in": "r²SCAN+rVV10", "before_relaxation": {"source": "a calculated one from the Open Quantum Materials Database", "space_group": "C2/m", "cell": {"a": 13.156, "b": 3.369, "c": 10.582, "beta": 118.77}, "sites": [["Pd", "2a", 0, 0, 0], ["Ta", "4i", 0.3172, 0, 0.702], ["Se", "4i", 0.0117, 0, 0.2411], ["Se", "4i", 0.2153, 0, 0.1303], ["S", "4i", 0.3271, 0, 0.461]]}}, "repeats": [{"of": "relaxation and ground state", "report": ["VASP relaxed Ta₂PdSe₄S₂ again in r²SCAN+rVV10, from our DFT code's structure but with its own starting spins, with VASP's own PAW files and energies of the elements. Our DFT code's values are in brackets.", "It has space group C2/m, with a = 12.514 Å (12.493 Å), b = 3.361 Å (3.362 Å), c = 10.350 Å (10.347 Å), β = 116.80° (116.74°), and no atom shifted by more than 0.004 Å within the cell.", "Formation energy: −0.855 eV per atom (−0.857).", "Volume: 21.58 Å³ per atom (21.56).", "Gap: 0.00 eV (0.00)."], "run_times": {"this_calculation": ["The learned potential PET-OMat, finite-difference Hessian to precondition DFT's relaxation, 2 runs (9 atoms): 9 s each on 4 vCPUs (AMD EPYC)."]}}], "notes_on_the_results": {"notes": ["Through its 4 Se, Pd shares edges with 4 Ta. Through its 4 Se and 3 S, Ta shares faces with 2 Ta, and edges with 2 Pd and 2 Ta.", "The strongest bonds, judged by their lengths, form layers, and the shortest contact between those is Se–Se at 3.51 Å.", "The formation energy is relative to fcc Pd (ferromagnetic in r²SCAN+rVV10, unlike the real metal; the moments lower that metal by about 10 meV per Pd atom), bcc Ta, trigonal Se and orthorhombic S₈.", "No lower state came from starting with parallel spins.", "It has no gap, as the valence and conduction bands overlap, by at least 0.42 eV.", "With spin–orbit coupling it has no gap, as the valence and conduction bands overlap by at least 0.39 eV. Without it there is none, as they overlap by at least 0.42 eV. The two overlaps come from different k-points, so a change in them needn't all be the coupling's."]}, "run_times": {"relaxation_and_ground_state": ["The learned potential PET-MAD, first guess at the structure, which DFT may not use (9 atoms): 10 s on 4 vCPUs (AMD EPYC).", "Our DFT code, r²SCAN+rVV10 single point, 2 runs (9 atoms): 16 s (54 k-points, spin-polarised) and 17 s (225 k-points, light settings) on 4 vCPUs (AMD EPYC).", "Our DFT code, r²SCAN+rVV10 single point, 2 runs (9 atoms, 225 k-points, spin-polarised, light settings): 10 to 14 s each on 16 vCPUs (AMD EPYC).", "Our DFT code, r²SCAN+rVV10 relaxation, 2 runs (9 atoms): 15 s (432 k-points, 3 steps) and 19 s (225 k-points, 8 steps) on 16 vCPUs (AMD EPYC).", "Our DFT code, r²SCAN+rVV10 single point with band energies, 4 runs (9 atoms, 240 k-points): from 9 s (bands at 16 k-points) to 27 s (bands at 1,104 k-points) on 16 vCPUs (AMD EPYC), summing to 59 s.", "Our DFT code, r²SCAN+rVV10 single point with density of states (9 atoms, 108 k-points, 864-point k-mesh for the density of states): 5 s on 16 vCPUs (AMD EPYC).", "Our DFT code, r²SCAN+rVV10+SOC single point with density of states (9 atoms, 108 k-points, 864-point k-mesh for the density of states): 18 s on 16 vCPUs (AMD EPYC).", "Our DFT code, r²SCAN+rVV10+SOC single point with band energies (9 atoms, 108 k-points, bands at 12 k-points): 14 s on 16 vCPUs (AMD EPYC).", "Together these used 44 vCPU-minutes."]}}